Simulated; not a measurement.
{"formula": "NiBiAs", "space_group": "Pmn2_1", "property": "Bader charges", "method": {"name": "r²SCAN, with Bader's analysis of the density", "program": "our DFT code", "known_error": "In our tests on over 100 crystals, our DFT code's and VASP's mean charges of an element differed by 0.01 e in the median, and by about 0.3 e at most, in perchlorates, where our DFT code's match a calculation with all the electrons."}, "notes": ["A Bader charge is not an oxidation state: in a salt it's usually smaller, and in an alloy it also counts how the atoms share the space.", "Our own script averages the atoms' charges, and gives any maximum of the density on a bond between two like atoms of a non-metal or metalloid to those atoms.", "Electrons between the atoms, as in an electride, count as an atom's unless the density has a maximum there.", "The values leave out spin–orbit coupling."], "structure": {"cell": {"a": 3.785, "b": 5.055, "c": 6.235}, "sites": [["Ni", "2a", 0, 0.2014, 0], ["Bi", "2a", 0, 0.4643, 0.3675], ["As", "2a", 0, 0.0307, 0.6479]], "relaxed_in": "r²SCAN", "starting_structure": "a calculated one from the Alexandria database"}, "values": {"mean_charges_e": {"Ni": -0.07, "Bi": 0.37, "As": -0.3}, "mean_basin_volumes_Å3": {"Ni": 13.2, "Bi": 25.1, "As": 21.3}}, "ground_state": {"method": "r²SCAN", "program": "our DFT code", "energy_above_hull_meV_per_atom": 93, "magnetic_order": "none"}, "run_times": {"this_property": ["Our DFT code, r²SCAN single point with Bader charges (6 atoms, 756 k-points): 57 s on 4 vCPUs (Intel Xeon)."]}}